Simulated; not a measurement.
{"formula": "WB", "space_group": "I4_1/amd", "property": "electron–phonon coupling and superconductivity", "method": {"name": "Harmonic phonons and their coupling to the electrons by linear response in PBEsol, with spin–orbit coupling, and then the isotropic Eliashberg equations, with an assumed μ* of 0.13, the conventional value (arXiv:cond-mat/9604124), which we take at the phonons' root mean square energy", "program": "dft", "known_error": "In our tests on 11 heavy superconductors it gave 0.4 to 3.4 times the measured transition temperatures, and typically 0.8 times."}, "notes": ["The mesh of phonons stands for a supercell 14 Å wide. The electrons' smearing of 0.4 eV, with which the phonons were calculated, can hide a weak charge-density wave. For the sums over the Fermi surface, the phonons and their coupling were interpolated onto a much denser mesh.", "Our own script gets the gap at 0 K, which is Δ and not 2Δ, from the isotropic transition by Mitrović's fit, the coherence length from that gap, and the penetration depth from λ and the plasma energy, as means over directions for a crystal without defects.", "It's in PBEsol since the DFT code's linear response in r²SCAN doesn't take spin–orbit coupling."], "caution": "Some of these results are doubtful; see the notes after them.", "values": {"electron_phonon_coupling_lambda": 0.46, "lambda_by_the_element_that_moves": {"W": 0.36, "B": 0.1}, "three_lowest_branches_share_of_lambda_percent": 27, "most_strongly_coupled_share_of_the_zone_that_gives_half_of_lambda_percent": 45, "superconducting_temperature_K": 1.1, "superconducting_temperature_at_other_mu_star_K": {"0.10": 2.0, "0.16": 0.51}, "superconducting_temperature_anisotropic_K": 1.2, "superconducting_temperature_by_mcmillans_formula_K": 1.3, "superconducting_temperature_by_allen_and_dynes_formula_K": 1.3, "superconducting_gap_meV": 0.17, "gap_spread_percent": 50, "london_penetration_depth_nm": 43, "coherence_length_nm": 550, "sommerfeld_coefficient_with_phonon_enhancement_mJ_per_K2_per_mol_of_formula_units": 2.0, "states_of_both_spins_at_fermi_level_per_eV_per_atom": 0.3, "plasma_energy_eV": 5.6, "root_mean_square_fermi_speed_1e6_m_per_s": 0.64, "coupling_weighted_logarithmic_mean_phonon_energy_meV": 24, "coupling_weighted_root_mean_square_phonon_energy_meV": 37, "lambda_times_mean_square_phonon_energy_meV2": 620, "phonon_energy_below_which_half_of_lambda_lies_meV": 20, "highest_phonon_energy_meV": 86}, "measured": ["The measured superconducting critical temperature is 4.3 K, by magnetic measurements (Kayhan et al., Solid State Sciences, 2012).", "Measured: Sommerfeld coefficient 1.06 mJ/(K²·mol of atoms).", "Measured: superconducting temperature 4.3 K."], "structure": {"origin_choice": 2, "cell": {"a": 3.129, "c": 16.891}, "sites": [["W", "8e", 0, 0.25, 0.0719], ["B", "8e", 0, 0.25, 0.2188]], "relaxed_in": "r²SCAN", "starting_structure": "a measured one from the Crystallography Open Database"}, "ground_state": {"method": "r²SCAN", "program": "dft", "energy_above_hull_meV_per_atom": 0, "magnetic_order": "none"}, "notes_on_the_results": {"notes": ["The values aren't for the structure given, but for the one to which it relaxes again in PBEsol without spin–orbit coupling, where its volume is 0.8% smaller.", "The anisotropic transition temperature is from equations that let the gap vary over the Fermi surface, and follow the density of states away from the Fermi level. At a quarter of that temperature, the middle 90% of the states at the Fermi level have gaps of 0.15 to 0.24 meV, a spread of 50% of their mean.", "With an eighth of the points on the mesh for the Fermi surface, λ comes out 4% lower, and the transition 0.2 K lower. The full mesh's density of states is within 3% of the converged one. The phonons' own mesh wasn't refined. The phonons were calculated directly at none of the wavevectors that would double the primitive cell, so an instability there could be missed."]}, "run_times": {"this_property": ["PBEsol single point, 2 runs (8 atoms): 4 s (100 k-points) and 6 s (1,024 k-points) on 4 vCPUs (AMD EPYC).", "PBEsol relaxation (8 atoms, 576 k-points, 6 steps): 9 s on 4 vCPUs (AMD EPYC).", "PBEsol+SOC DFPT electron–phonon coupling with its ground state, Boltzmann resistivity and Eliashberg equations (8 atoms, 200 k-points, 25-point q-mesh, 5,400-point fine k- and q-mesh): 2.6 h on 60 vCPUs (Intel Xeon).", "Together these used 157 vCPU-hours."]}}